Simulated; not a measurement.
{"formula": "BaLaMnH6", "space_group": "F-43m", "property": "effective masses", "method": {"name": "r²SCAN without spin–orbit coupling or phonons, as the bare bands' conductivity masses, averaged over each edge's carriers at 300 K", "program": "The DFT code and BoltzTraP2 26.3.1"}, "notes": ["The distance to the next band is the least at one k-point, among the states within 0.1 eV of the edge."], "caution": "Some of these results are doubtful; see the notes after them.", "values": {"electron_mass_mₑ": 0.67, "electron_density_of_states_mass_mₑ": 1.4, "effective_density_of_conduction_states_at_300_K_per_cm3": 4e+19, "conduction_bottom_at": "X", "distance_to_the_next_conduction_band_eV": 0.3, "hole_mass_mₑ": 4.1, "hole_density_of_states_mass_mₑ": 8.6, "effective_density_of_valence_states_at_300_K_per_cm3": 6.3e+20, "valence_top_at": "Γ", "distance_to_the_next_valence_band_eV": 0.0}, "structure": {"cell": {"a": 7.58}, "sites": [["Ba", "4a", 0, 0, 0], ["La", "4b", 0.5, 0.5, 0.5], ["Mn", "4c", 0.25, 0.25, 0.25], ["H", "24g", 0.0266, 0.25, 0.25]], "relaxed_in": "r²SCAN", "starting_structure": "a calculated one, made by putting other elements into a structure from the Materials Project or the Crystallography Open Database and relaxing it with the learned potential PET-OMat"}, "ground_state": {"method": "r²SCAN", "program": "dft", "energy_above_hull_meV_per_atom": 48, "magnetic_order": "none"}, "notes_on_the_results": {"notes": ["Three bands meet at the valence top, to within 5 meV.", "The gap of these bands, 0.85 eV, is well under HSE06's with spin–orbit coupling, 1.70, but HSE06 can overstate the gaps of such compounds, so either may be the nearer.", "The remaining notes are on the crystal's structure and ground state.", "At its size, the gap in r²SCAN is typically 20 to 40% too narrow, by our tests, and can be under half the real one."], "on_the_method": {"known_error": "We have no test on bands as narrow as its holes', whose masses depend strongly on the functional, and whose real carriers often hop as small polarons."}}, "run_times": {"this_property": ["r²SCAN single point with band energies, 3 runs (9 atoms, 6×6×6 k-mesh): from 9 s (bands at 29 k-points) to 17 s (bands at 110 k-points) on 4 vCPUs (Intel Xeon), summing to 39 s.", "r²SCAN single point with band energies, 2 runs (9 atoms, 6×6×6 k-mesh, bands at 320 k-points): 7 to 10 s each on 16 vCPUs (Intel Xeon).", "BoltzTraP2, band interpolation and Boltzmann transport (9 atoms, 5 bands, 171 irreducible k-points): 5 s on 4 vCPUs (AMD EPYC).", "Together these used 7.5 vCPU-minutes."]}}